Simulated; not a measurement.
{"formula": "Ba2SiSe4", "space_group": "Ama2", "property": "spin–orbit splittings at the band edges", "method": {"name": "r²SCAN with spin–orbit coupling", "program": "dft", "known_error": "In our tests on 11 semiconductors with no atom heavier than tellurium, r²SCAN's split-off energies were typically 5% under the measured ones (in Carrier and Wei, arXiv:cond-mat/0403409), while its gaps are usually too narrow, and its spin splittings have had only one test against measurement (Sakano et al., arXiv:1205.3005)."}, "notes": ["The bands, and so the gap, were made self-consistent with spin–orbit coupling, with no atom moved.", "Coordinates of k are in the reciprocal axes of the conventional cell.", "The remaining notes are on the crystal's structure and ground state.", "The gap in r²SCAN+rVV10 is typically 20 to 30% too narrow, by our tests."], "caution": "The crystal's structure or ground state is in some doubt; see the notes after the results.", "values": {"r²SCAN_gap_without_the_coupling_eV": 2.99, "r²SCAN_gap_with_the_coupling_eV": 2.91, "valence_top_at": "Γ", "conduction_bottom_at": "zone-boundary point k = (0, 1, 0)", "valence_spin_splitting_meV": 0, "valence_spin_splitting_coefficient_α_eV_Å": 0.18, "conduction_spin_splitting_meV": 0, "conduction_spin_splitting_coefficient_α_eV_Å": "under 0.05"}, "structure": {"cell": {"a": 10.516, "b": 10.89, "c": 7.701}, "sites": [["Ba", "4a", 0, 0, 0], ["Ba", "4b", 0.25, 0.1855, 0.4419], ["Si", "4b", 0.25, 0.2772, 0.9598], ["Se", "4b", 0.25, 0.0911, 0.823], ["Se", "4b", 0.25, 0.4203, 0.7409], ["Se", "8c", 0.0703, 0.2917, 0.1252]], "relaxed_in": "r²SCAN+rVV10", "starting_structure": "a calculated one from the Open Quantum Materials Database"}, "ground_state": {"method": "r²SCAN+rVV10", "program": "dft", "energy_above_hull_meV_per_atom": 56, "magnetic_order": "none"}, "notes_on_the_results": {"notes": ["Without the coupling, neither edge is a threefold level that lies clear of the other bands, so no split-off energy is given.", "Spins at the valence edge: the band's two branches lie within 1 meV of each other. Near Γ they part by 2αk, with a linear coefficient α of 0.18 eV Å along [1 0 0], 0.10 along [0 1 0], and next to nothing at right angles to both. The spins mix Rashba's pattern with Dresselhaus's. Their component along any one axis makes up at most 86% of their squared length, with each direction of k weighted by its splitting squared. But the spin–orbit field that splits the branches keeps less to one axis than the spins do, since they follow it more fully along some axes than along others. The field's share, which is the largest α² over the sum of α² along α's three principal axes, is 77%, and counts as the overall share. Rashba's pattern makes up 85% of the spins' squared length, with the same weights.", "Spins at the conduction edge: the band's two branches lie within 1 meV of each other. Near the zone-boundary point k = (0, 1, 0) they have no splitting that is linear in k, or one with a coefficient under 0.05 eV Å. The fit gives about 0.012, which is too small to be resolved here.", "The remaining notes are on the crystal's structure and ground state.", "The crystal lies 56 meV per atom above another structure of this formula, one from the Materials Project in space group P2_1/m."]}, "run_times": {"this_property": ["r²SCAN single point, 2 runs (14 atoms): 8 s (32 k-points) and 15 s (96 k-points) on 4 vCPUs (AMD EPYC).", "r²SCAN single point with band energies (14 atoms, 32 k-points, bands at 55 k-points): 18 s on 16 vCPUs (AMD EPYC).", "r²SCAN single point with band energies, 2 runs (14 atoms, 32 k-points): 11 s (bands at 10 k-points) and 16 s (bands at 19 k-points) on 4 vCPUs (AMD EPYC).", "r²SCAN+SOC single point with band energies (14 atoms, 32 k-points, with a search for the band edges over many further k-points): 1.8 min on 16 vCPUs (AMD EPYC).", "Together these used 36 vCPU-minutes."]}}